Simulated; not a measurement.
{"formula": "Rb7Au5O2", "space_group": "Immm", "property": "band gap under pressure", "method": {"name": "r²SCAN, from cells of slightly less and more volume with the shape and atoms relaxed, at 0 K", "program": "dft", "known_error": "In our tests of r²SCAN on nine mostly stiff crystals without moments, the gap's dE/d ln V was on average 1.0 eV from the measured one and its dE/dP 7 meV per GPa, though a soft crystal's error per GPa can be many times that."}, "notes": ["The slopes leave out spin–orbit coupling, which can change them.", "The remaining notes are on the crystal's structure and ground state.", "In an intermetallic compound, boride, carbide or silicide of a transition metal, the gap in r²SCAN can be too wide as well as too narrow.", "With spin–orbit coupling a gap in r²SCAN is usually too narrow, so it needn't be nearer the real one than the gap without."], "caution": "Some of these results are doubtful; see the notes after them.", "values": {"gap_slope_with_pressure_meV_per_GPa": -10.9, "gap_slope_with_log_volume_eV": 0.2, "least_direct_gap_slope_with_log_volume_eV": 0.09, "hydrostatic_bulk_modulus_GPa": 18.1}, "structure": {"cell": {"a": 5.681, "b": 9.345, "c": 16.535}, "sites": [["Rb", "2a", 0, 0, 0], ["Rb", "4h", 0, 0.2108, 0.5], ["Rb", "8l", 0, 0.278, 0.1669], ["Au", "2d", 0.5, 0, 0.5], ["Au", "4i", 0, 0, 0.3079], ["Au", "4j", 0.5, 0, 0.1523], ["O", "4g", 0, 0.2849, 0]], "relaxed_in": "r²SCAN", "starting_structure": "a measured one from the Crystallography Open Database"}, "ground_state": {"method": "r²SCAN", "program": "dft", "energy_above_hull_meV_per_atom": 4, "band_gap_eV": 0.83, "band_gap_with_spin_orbit_eV": 0.71, "magnetic_order": "none"}, "notes_on_the_results": {"notes": ["With 2% less and more volume (steps of 0.02 in ln V), and the shape and atoms relaxed, the pressure changes by +0.38 and −0.34 GPa, which is a bulk modulus of 18.1 GPa. Each 1% of volume changes a by 0.36%, b by 0.17% and c by 0.47%.", "The r²SCAN gap changes by −4 meV when squeezed and by +4 meV when stretched, so dE/d ln V is 0.20 eV and dE/dP is −10.9 meV per GPa.", "The least direct gap changes by −2 meV when squeezed and by +2 meV when stretched, so its dE/d ln V is 0.09 eV and its dE/dP is −5.2 meV per GPa.", "Its elastic constants didn't settle whether the structure is mechanically stable, and these results are for it with its symmetry kept.", "A slope of under 1 eV in the volume is within the method's error, so even its sign is unsure."]}, "run_times": {"this_property": ["r²SCAN relaxation in a fixed cell, 6 runs (14 atoms, 96 k-points): from 11 s (1 step) to 23 s (4 steps) on 16 vCPUs (AMD EPYC), summing to 1.7 min.", "r²SCAN single point with band energies (14 atoms, 48 k-points, bands at 27 k-points): 26 s on 4 vCPUs (AMD EPYC).", "r²SCAN single point with band energies, 2 runs (14 atoms, 48 k-points, bands at 40 k-points): 12 to 13 s each on 16 vCPUs (AMD EPYC).", "Together these used 36 vCPU-minutes."]}}